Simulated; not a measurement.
{"formula": "Na3Li(SO4)2·6H2O", "space_group": "R3c", "property": "the elastic constants, and the bulk, shear and Young's moduli", "method": {"name": "small strains, starting from the crystal as relaxed in optB88-vdW", "program": "VASP 6.6.1", "run_in": "optB88-vdW", "as_run": ["VASP strained the relaxed crystal, in optB88-vdW."], "in_general": "The cell is strained slightly along each independent direction, its atoms are relaxed, and the elastic constants are read from the stresses, in the ground state's own method and magnetic order. The moduli are Hill's means for a dense polycrystal at 0 K. They say how a perfect crystal gives at first, and nothing of when it yields or breaks. Our DFT code, VASP or ABINIT gives the forces and stresses, and our own scripts fit the constants to them. Outside our DFT code they also relax the atoms, and they correct VASP's stress for its cutoff."}, "notes": ["VASP strained the relaxed crystal, in optB88-vdW."], "values": {"bulk_modulus_in_GPa": 34, "shear_modulus_in_GPa": 17, "Young's_modulus_in_GPa": 43}, "structure": {"cell": {"a": 8.395, "c": 30.129}, "sites": [["Na", "18b", 0.0292, 0.2621, 0], ["Li", "6a", 0, 0, 0.2612], ["H", "18b", 0.0019, 0.326, 0.8747], ["H", "18b", 0.0364, 0.4381, 0.4593], ["H", "18b", 0.0998, 0.3401, 0.4248], ["H", "18b", 0.1495, 0.4578, 0.24], ["S", "6a", 0, 0, 0.1493], ["S", "6a", 0, 0, 0.3985], ["O", "6a", 0, 0, 0.198], ["O", "6a", 0, 0, 0.4481], ["O", "18b", 0.0633, 0.191, 0.3814], ["O", "18b", 0.1214, 0.4279, 0.2082], ["O", "18b", 0.1439, 0.4284, 0.4499], ["O", "18b", 0.1831, 0.4854, 0.2983]], "relaxed_in": "optB88-vdW", "starting_structure": "a calculated one from the Open Quantum Materials Database"}, "notes_on_the_results": {"notes": ["Elastic constants in GPa (atoms relaxed under strains of about 1%, x along a and y in the plane of a and b): C₁₁ = 58.3, C₁₂ = 22.7, C₁₃ = 21.8, C₃₃ = 59.8, C₄₄ = 15.1, C₁₄ = −2.7.", "A polycrystal, by Hill's mean: bulk modulus 34.3 GPa, shear modulus 16.7 GPa, Young's modulus 43.1 GPa, Poisson's ratio 0.29."]}, "run_times": {"this_calculation": ["The learned potential PET-OMat, finite-difference Hessian to precondition DFT's relaxation, 5 runs (64 atoms): 22 to 46 s each on 4 vCPUs, summing to 3.3 min.", "VASP, optB88-vdW relaxation in a fixed cell for the elastic constants, 5 runs (64 atoms, 36 k-points): from 6.9 min (2 steps) to 30 min (5 steps) on 32 vCPUs, summing to 82 min.", "Together these used 44 vCPU-hours."]}}